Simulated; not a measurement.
{"formula": "RuIr3", "space_group": "I4/mmm", "property": "relaxed structure and formation energy", "method": {"name": "r²SCAN", "program": "dft", "known_error": "On alloys and other crystals with few anions or none in our tests, it missed measured formation enthalpies by 0.05 eV per atom and volumes by 1.5% on average. Its competing phases and elements may have used one too. Put on one zero, their energies agreed within 0.13 meV per atom in nine of ten, but about one magnetic run in fifty ended in another state."}, "notes": ["A learned potential took the relaxation's first steps, and DFT finished it. No distortion of lower symmetry was looked for, except any that an order of spins or orbitals brings, so the crystal may be unstable against one.", "The values with spin–orbit coupling rest on a further run, with no atom moved. All the others leave it out.", "The hull is built from a list of measured and predicted phases of these elements, in the same method. Most of those were relaxed by a learned potential and then loosely by DFT, which in a few left the potential's cell as it was.", "In our tests the cohesive energies of 22 transition metals missed by 0.4 eV per atom on average, and a compound carries its elements' errors in proportion.", "The states at the Fermi level are averaged over about 0.1 eV.", "A label such as Ir1 counts that element's sites, in the structure's order.", "The formation energy is relative to hcp Ru and fcc Ir.", "The relaxed crystal is itself among the listed phases, one from the Materials Project."], "values": {"formation_energy_eV_per_atom": -0.037, "energy_above_hull_meV_per_atom": 4, "cohesive_energy_eV_per_atom": 6.95, "band_gap_eV": 0.0, "states_at_fermi_level_per_eV_per_atom": 0.83, "unenhanced_sommerfeld_coefficient_mJ_per_K2_per_mol_of_atoms": 1.95, "density_g_per_cm3": 20.07, "volume_Å3_per_atom": 14.02, "magnetic_order": "none", "formation_energy_with_spin_orbit_eV_per_atom": -0.045, "band_gap_with_spin_orbit_eV": 0.0, "states_at_fermi_level_with_spin_orbit_per_eV_per_atom": 0.83, "dimensions_of_bonding": 3, "is_polar": false, "nearest_neighbours_Å": {"Ir–Ir": 2.71, "Ru–Ir": 2.71}, "neighbours": {"Ru": "12 Ir at 2.71 Å [cuboctahedron]", "Ir1": "4 Ru at 2.71 Å and 8 Ir at 2.71 Å [cuboctahedron]", "Ir2": "8 Ir at 2.71 Å and 4 Ru at 2.71 Å [cuboctahedron]"}, "shortest_distances_of_other_pairs_Å": {"Ru–Ru": 3.83}, "lowest_mixture_of_other_formulas": [{"formula": "RuIr5", "space_group": "Cmmm", "share_of_atoms": 0.75, "formation_energy_eV_per_atom": -0.038, "structure_is_from": "Alexandria"}, {"formula": "RuIr", "space_group": "Pmma", "share_of_atoms": 0.25, "formation_energy_eV_per_atom": -0.052, "structure_is_from": "our own calculations"}], "energy_above_that_mixture_meV_per_atom": 4}, "structure": {"cell": {"a": 3.826, "c": 7.658}, "sites": [["Ru", "2a", 0, 0, 0], ["Ir", "2b", 0, 0, 0.5], ["Ir", "4d", 0, 0.5, 0.25]], "relaxed_in": "r²SCAN", "before_relaxation": {"source": "a calculated one from the Materials Project", "space_group": "I4/mmm", "cell": {"a": 3.834, "c": 7.675}, "sites": [["Ru", "2a", 0, 0, 0], ["Ir", "2b", 0, 0, 0.5], ["Ir", "4d", 0, 0.5, 0.25]]}}, "notes_on_the_results": {"notes": ["Another structure of this formula, one built by analogy with a form of OsIr₃, in space group Pm-3m, lies 1 meV per atom below the crystal, which counts as a tie, and has nearly the same volume.", "No lower state came from starting with parallel or opposed spins."]}, "run_times": {"relaxation_and_ground_state": ["r²SCAN single point, 14 runs: from 6 s (4 atoms, 600 k-points, spin-polarised, light settings) to 21 s (8 atoms, 300 k-points, spin-polarised, light settings) on 4 vCPUs (AMD EPYC), summing to 2.4 min.", "r²SCAN relaxation (4 atoms, 800 k-points, 5 steps): 9 s on 4 vCPUs (AMD EPYC).", "r²SCAN relaxation (4 atoms, 3,456 k-points, 5 steps): 11 s on 16 vCPUs (AMD EPYC).", "r²SCAN single point with band energies (4 atoms, 800 k-points, bands at 301 k-points): 13 s on 4 vCPUs (AMD EPYC).", "r²SCAN single point with density of states (4 atoms, 15×15×15 k-mesh): 17 s on 4 vCPUs (AMD EPYC).", "r²SCAN+SOC single point with density of states (4 atoms, 15×15×15 k-mesh): 16 s on 16 vCPUs (AMD EPYC).", "Together these used 19 vCPU-minutes."]}}